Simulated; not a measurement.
{"material": "amorphous SiO₂/largely crystalline HfO₂ with an oxide layer of U", "family": "dipole layers between amorphous silica and largely crystalline hafnia", "design": {"dopant": "U", "codopant": null, "share": 50}, "added_cations_1e14_per_cm2": {"U": 7.26}, "method": "Learned potentials made this structure. NEP89 quenched the two films, and PET-MAD relaxed them, and then, with every mass set to 25 u, melted the middle of the stack at 5000 K, held it at 3200 K for 4.5 ps, cooled it to 1400 K in 9 ps and then to 100 K, and relaxed it. r²SCAN at 500 eV (PAW, Γ point, dipole correction) then relaxed it for up to 12 steps, towards 0.12 eV/Å. Atoms tagged 0 stayed where the potentials put them, and those tagged 2 moved as one body. The undoped stacks' and crystalline oxides' values were calculated beforehand in the DFT code, with the same PAW files. A threshold shift is the vacuum step of a blank, which is the same stack with a layer of HfO₂, less this stack's.", "check_against_measurements": "This method missed its check: for six elements, differences between mean shifts were 0.32 V off, where 0.25 was allowed and predicting no change gives 0.44. That supports a large change's direction, and not its size. The other quantities are unchecked. No measured shift was compared for U.", "limits": "There is no silicon channel, gate metal or fixed charge, and the layer was put at the interface by hand. The potentials have no explicit long-range electrostatics. PET-MAD's energies favour large dipoles more than r²SCAN's do, so it probably exaggerates differences between layers. The slab's free faces can set its gap. The melt's height is fixed by an assumed volume for each oxide, which the added thickness mostly repeats.", "note": "This is one small glass. Its step scatters from glass to glass by 0.6 to 1.2 V, depending on the layer, so only the mean of many is a prediction. A state's shares are as the DFT code divides it among the atoms, and another division would give other shares.", "zero_of_the_shifts": "The blank only adds HfO₂ to HfO₂, which should shift nothing, yet its vacuum step lies 0.26 ± 0.05 V from that of the stack with no layer, for an unknown cause. So the zero of these shifts is unsure by about that much, and those from the blank were mostly more negative than the measured ones.", "threshold_shift_of_all_cells_V": {"mean": -0.264, "standard_error": 0.067, "cells": 119, "mean_from_the_stack_with_no_layer": -0.005}, "r2SCAN": {"vacuum_step_hafnia_less_silica_eV": -0.761, "slab_gap_eV": 1.437, "highest_filled_state_shares": {"O": 0.95, "Si": 0.0, "Hf": 0.04, "U": 0.01}, "lowest_empty_state_shares": {"O": 0.1, "Si": 0.0, "Hf": 0.0, "U": 0.9}, "threshold_shift_V": 0.013, "largest_force_left_eV_per_angstrom": 0.825, "dopants": {"U": {"effective_coordination_number": 4.19, "oxygen_bond_angstrom": 1.979, "share_of_its_oxygens_on_Si": 0.18, "share_of_its_oxygens_on_Hf": 0.55}}, "Si_O_Si_bridges": 41, "oxygens_on_one_Si": 13, "O_O_bonds": 0}, "structure_from_the_learned_potentials": {"cell_angstrom": [10.5, 10.5, 30.0], "elements": "O Si Si O Si Si O O O O O O O O Si Si O Si O O Si O Si O O O O O O O O O Si Si Si Si O Si O O O O O O O O O Si Si Si O O Si O Si Si Si O O Si O Si O O O O O O O O Si O O O O Hf O Hf Hf O O Hf O O Hf O O O O O O O O O Hf O O O O Hf Hf O Hf Hf Hf O O Hf O Hf O O Hf Hf Hf O Hf O Hf Hf O Hf O O O O O O O O O O O O Hf O O Hf O O Hf Hf O O O U O U O O O O O O O O O O O O O O U U U O O O O O O O U U O U", "tags": "00111101010010011110101010000111100000111001111110000100010111100000100121211221211121122222111212121221122221222221121211111112212111122221121211111111111111111111111111111111", "positions_angstrom": [[3.792, 8.636, 7.402], [7.759, 6.128, 5.669], [9.652, 1.188, 9.201], [3.865, 7.675, 14.328], [10.386, 8.813, 8.634], [1.461, 10.307, 10.54], [2.529, 9.743, 5.473], [4.012, 5.107, 9.542], [0.84, 8.974, 7.276], [9.64, 7.383, 8.697], [9.82, 1.981, 7.804], [0.315, 0.647, 5.784], [0.909, 8.921, 9.899], [5.934, 2.507, 5.378], [5.158, 8.145, 8.143], [5.767, 9.659, 17.835], [9.006, 7.225, 13.071], [3.156, 1.283, 8.824], [0.281, 7.207, 18.697], [5.305, 6.587, 7.761], [3.442, 3.971, 10.536], [7.894, 6.068, 7.28], [7.336, 4.241, 13.407], [7.062, 10.428, 5.333], [6.205, 3.003, 9.677], [6.581, 5.103, 5.221], [7.075, 1.338, 7.531], [5.059, 8.904, 5.096], [7.426, 7.683, 5.26], [5.056, 8.302, 9.732], [6.557, 7.909, 14.716], [0.424, 2.989, 15.698], [8.675, 3.707, 10.598], [0.003, 4.905, 5.808], [1.467, 10.311, 6.558], [2.9, 5.617, 5.602], [6.392, 8.9, 7.401], [5.436, 4.038, 5.686], [4.096, 9.174, 12.025], [6.591, 8.353, 11.861], [8.651, 2.143, 10.037], [0.161, 3.307, 5.655], [8.515, 2.015, 5.482], [7.688, 4.054, 11.819], [4.453, 6.632, 11.814], [1.453, 10.138, 12.145], [3.037, 2.696, 9.604], [0.875, 4.116, 12.198], [5.996, 2.077, 8.498], [7.073, 1.446, 5.912], [10.377, 5.223, 7.407], [4.625, 1.343, 8.11], [3.629, 8.592, 5.766], [8.669, 4.876, 9.433], [6.535, 8.962, 5.762], [9.963, 1.967, 6.184], [4.356, 5.309, 8.026], [2.091, 4.51, 11.216], [9.2, 5.596, 5.087], [4.686, 5.25, 12.718], [2.942, 0.142, 9.954], [5.13, 8.048, 11.344], [9.361, 10.106, 8.783], [1.372, 5.433, 5.134], [4.016, 4.548, 5.015], [2.956, 5.472, 7.227], [5.168, 4.098, 7.301], [2.117, 0.875, 7.631], [8.897, 9.938, 12.677], [3.246, 7.139, 5.194], [9.157, 5.873, 8.26], [8.072, 4.004, 18.787], [4.249, 7.377, 24.985], [9.861, 1.944, 20.154], [0.752, 10.191, 24.94], [3.818, 6.12, 15.684], [1.141, 8.111, 14.225], [0.751, 3.571, 23.45], [4.252, 8.823, 23.463], [0.832, 3.861, 21.301], [6.003, 4.986, 22.969], [8.96, 9.525, 16.969], [6.979, 10.364, 16.99], [3.191, 9.892, 15.371], [4.25, 3.57, 23.452], [7.8, 3.694, 21.357], [8.128, 5.757, 16.801], [6.003, 10.236, 22.979], [0.75, 4.937, 24.925], [7.749, 10.19, 24.94], [7.753, 4.938, 24.925], [2.501, 4.985, 22.969], [9.074, 8.123, 15.539], [7.27, 1.015, 20.963], [1.603, 5.655, 17.906], [7.748, 2.133, 24.981], [2.579, 4.627, 16.363], [7.748, 7.378, 24.984], [3.646, 2.139, 14.317], [6.0, 6.233, 24.555], [9.523, 3.88, 20.294], [4.249, 2.131, 24.983], [0.751, 8.824, 23.466], [6.514, 6.654, 17.77], [5.494, 0.105, 20.882], [2.502, 2.456, 23.168], [9.501, 7.71, 23.174], [7.751, 8.824, 23.464], [9.5, 10.237, 22.984], [6.155, 4.384, 20.46], [6.0, 7.71, 23.172], [2.5, 10.237, 22.981], [9.5, 6.231, 24.555], [9.499, 0.989, 24.564], [2.5, 6.232, 24.555], [6.7, 2.988, 14.188], [9.05, 0.385, 20.918], [0.751, 2.133, 24.98], [4.074, 2.278, 18.301], [6.0, 0.985, 24.562], [5.328, 8.203, 17.296], [2.457, 8.314, 20.647], [0.226, 5.779, 16.155], [2.269, 9.469, 19.082], [5.385, 5.551, 16.6], [8.837, 0.168, 15.196], [0.642, 8.685, 21.305], [9.5, 2.458, 23.17], [4.255, 10.189, 24.937], [8.228, 2.337, 16.517], [4.252, 4.936, 24.926], [4.346, 3.92, 21.346], [8.599, 4.73, 14.36], [9.182, 6.024, 20.474], [2.584, 4.569, 20.778], [9.502, 4.985, 22.968], [5.999, 2.457, 23.169], [7.749, 3.572, 23.451], [2.501, 7.711, 23.173], [5.548, 3.378, 18.964], [6.545, 1.532, 15.49], [2.501, 0.988, 24.563], [2.747, 3.977, 18.89], [0.751, 7.377, 24.984], [4.507, 3.939, 11.749], [8.974, 4.045, 16.969], [1.141, 2.76, 13.088], [2.487, 9.75, 17.122], [3.631, 5.085, 13.938], [0.66, 5.331, 13.246], [9.435, 9.84, 19.17], [2.415, 1.556, 17.085], [5.093, 2.244, 16.565], [0.491, 1.053, 10.139], [1.121, 0.543, 14.615], [0.054, 4.397, 18.46], [8.836, 2.03, 12.964], [2.623, 7.21, 17.009], [2.446, 6.408, 19.996], [6.176, 5.386, 13.326], [6.254, 0.076, 14.147], [6.178, 6.154, 19.627], [2.672, 8.852, 13.387], [2.235, 2.728, 15.218], [7.554, 9.02, 13.704], [6.15, 9.562, 19.383], [8.141, 8.814, 21.247], [8.079, 8.001, 18.049], [4.22, 1.297, 20.073], [4.205, 8.948, 21.343], [10.164, 3.842, 11.207], [4.411, 0.058, 17.732], [9.358, 7.844, 19.913], [10.125, 1.097, 13.713], [0.513, 9.656, 16.915], [9.933, 6.5, 14.515]]}, "structure_after_r2SCAN": {"cell_angstrom": [10.5, 10.5, 30.0], "elements": "O Si Si O Si Si O O O O O O O O Si Si O Si O O Si O Si O O O O O O O O O Si Si Si Si O Si O O O O O O O O O Si Si Si O O Si O Si Si Si O O Si O Si O O O O O O O O Si O O O O Hf O Hf Hf O O Hf O O Hf O O O O O O O O O Hf O O O O Hf Hf O Hf Hf Hf O O Hf O Hf O O Hf Hf Hf O Hf O Hf Hf O Hf O O O O O O O O O O O O Hf O O Hf O O Hf Hf O O O U O U O O O O O O O O O O O O O O U U U O O O O O O O U U O U", "tags": "00111101010010011110101010000111100000111001111110000100010111100000100121211221211121122222111212121221122221222221121211111112212111122221121211111111111111111111111111111111", "positions_angstrom": [[3.792, 8.636, 7.402], [7.759, 6.128, 5.669], [9.699, 1.174, 9.182], [3.412, 7.456, 14.216], [10.404, 8.803, 8.64], [1.497, 10.306, 10.517], [2.529, 9.743, 5.473], [4.042, 5.077, 9.55], [0.84, 8.974, 7.276], [9.644, 7.384, 8.701], [9.82, 1.981, 7.804], [0.315, 0.647, 5.784], [0.924, 8.917, 9.914], [5.934, 2.507, 5.378], [5.158, 8.145, 8.143], [6.2, 9.436, 17.861], [8.801, 6.948, 13.262], [3.16, 1.28, 8.829], [0.808, 7.364, 18.816], [5.305, 6.587, 7.761], [3.549, 3.927, 10.574], [7.894, 6.068, 7.28], [7.651, 3.986, 13.42], [7.062, 10.428, 5.333], [6.213, 2.982, 9.682], [6.581, 5.103, 5.221], [7.075, 1.338, 7.531], [5.059, 8.904, 5.096], [7.426, 7.683, 5.26], [5.102, 8.235, 9.736], [6.148, 7.591, 14.576], [0.732, 3.039, 15.956], [8.852, 3.7, 10.595], [0.003, 4.905, 5.808], [1.467, 10.311, 6.558], [2.9, 5.617, 5.602], [6.392, 8.9, 7.401], [5.436, 4.038, 5.686], [3.816, 8.767, 11.911], [6.469, 8.587, 11.928], [8.75, 2.17, 10.014], [0.161, 3.307, 5.655], [8.515, 2.015, 5.482], [7.846, 3.903, 11.818], [4.906, 6.42, 11.81], [1.383, 10.257, 12.146], [3.054, 2.676, 9.644], [0.991, 4.176, 12.285], [5.999, 2.065, 8.502], [7.073, 1.446, 5.912], [10.377, 5.223, 7.407], [4.625, 1.343, 8.11], [3.629, 8.592, 5.766], [8.725, 4.885, 9.459], [6.535, 8.962, 5.762], [9.963, 1.967, 6.184], [4.356, 5.309, 8.026], [2.265, 4.499, 11.358], [9.2, 5.596, 5.087], [4.982, 5.066, 12.741], [2.99, 0.118, 9.957], [5.138, 7.942, 11.341], [9.378, 10.097, 8.794], [1.372, 5.433, 5.134], [4.016, 4.548, 5.015], [2.956, 5.472, 7.227], [5.168, 4.098, 7.301], [2.117, 0.875, 7.631], [8.884, 9.713, 13.086], [3.246, 7.139, 5.194], [9.157, 5.873, 8.26], [8.465, 4.536, 18.812], [4.56, 7.46, 25.026], [10.022, 2.178, 20.096], [1.063, 10.274, 24.982], [4.298, 6.148, 15.668], [0.876, 8.184, 14.141], [1.062, 3.654, 23.492], [4.563, 8.906, 23.504], [1.142, 3.896, 21.368], [6.314, 5.069, 23.01], [9.334, 9.495, 17.001], [7.418, 10.305, 17.196], [3.383, 9.795, 15.267], [4.561, 3.654, 23.494], [8.085, 3.814, 21.397], [8.435, 5.604, 16.49], [6.314, 10.319, 23.02], [1.061, 5.02, 24.966], [8.06, 10.274, 24.981], [8.064, 5.021, 24.967], [2.812, 5.068, 23.011], [9.041, 8.153, 15.537], [7.563, 1.096, 20.948], [2.063, 5.819, 17.952], [8.059, 2.216, 25.022], [2.978, 4.726, 16.395], [8.059, 7.461, 25.025], [3.882, 2.146, 14.403], [6.311, 6.316, 24.596], [9.834, 4.114, 20.526], [4.56, 2.214, 25.025], [1.062, 8.908, 23.507], [7.038, 6.359, 17.858], [5.844, 0.092, 20.859], [2.813, 2.54, 23.209], [9.812, 7.793, 23.215], [8.062, 8.907, 23.505], [9.811, 10.32, 23.025], [6.403, 4.59, 20.67], [6.311, 7.793, 23.214], [2.811, 10.32, 23.022], [9.811, 6.315, 24.597], [9.81, 1.073, 24.606], [2.811, 6.316, 24.596], [7.242, 2.635, 14.177], [9.354, 0.558, 20.93], [1.062, 2.216, 25.021], [4.511, 2.545, 18.362], [6.311, 1.069, 24.603], [6.029, 7.991, 17.242], [2.785, 8.401, 20.678], [0.514, 5.791, 16.309], [2.677, 9.57, 19.114], [5.725, 5.418, 16.732], [9.204, 0.447, 15.478], [0.977, 8.808, 21.341], [9.811, 2.541, 23.211], [4.566, 10.272, 24.978], [8.474, 2.598, 16.813], [4.563, 5.02, 24.967], [4.603, 3.949, 21.398], [8.99, 4.5, 14.225], [9.686, 6.201, 20.661], [2.876, 4.651, 20.842], [9.812, 5.068, 23.009], [6.31, 2.541, 23.21], [8.06, 3.655, 23.492], [2.812, 7.794, 23.214], [5.947, 3.63, 19.076], [7.023, 1.423, 15.71], [2.812, 1.071, 24.604], [3.111, 4.103, 18.937], [1.062, 7.46, 25.026], [4.661, 3.806, 11.75], [9.554, 4.107, 17.209], [1.2, 2.85, 13.242], [2.846, 9.768, 17.142], [3.958, 5.011, 13.996], [0.81, 5.45, 13.289], [9.774, 9.963, 19.174], [2.864, 1.568, 17.058], [5.573, 2.168, 16.75], [0.574, 1.056, 10.051], [1.318, 0.616, 14.644], [0.477, 4.546, 18.66], [9.148, 1.708, 12.568], [3.13, 7.292, 17.046], [2.881, 6.486, 20.088], [6.423, 5.037, 13.483], [6.445, -0.127, 14.571], [6.542, 6.286, 19.764], [2.52, 8.927, 13.471], [2.473, 2.762, 15.27], [7.416, 8.73, 13.857], [6.423, 9.43, 19.434], [8.5, 8.98, 21.279], [8.627, 7.838, 18.131], [4.669, 1.282, 19.876], [4.506, 9.039, 21.393], [10.326, 3.924, 11.222], [4.784, -0.322, 17.516], [9.769, 7.99, 19.981], [10.266, 0.972, 13.675], [0.882, 9.613, 16.877], [9.977, 6.393, 14.622]]}, "run_times": ["melt and quench of 2 cells with the learned potential PET-MAD, 64 runs (176 atoms): 2,322 to 5,152 s each on 4 vCPUs (AMD EPYC, Intel Xeon).", "r²SCAN relaxation, 127 runs (176 atoms): 468 to 9,899 s each on 16 vCPUs (AMD EPYC, Intel Xeon).", "HSE06 single point, 4 runs (176 atoms): 691 to 1,403 s each on 16 vCPUs (AMD EPYC, Intel Xeon)."]}